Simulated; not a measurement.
{"formula": "Y3ScZn4", "space_group": "R-3m", "property": "orbital make-up of the electronic states", "method": {"name": "r²SCAN, with Löwdin's projections of the states", "program": "our DFT code", "known_error": "In our tests on 61 crystals, our DFT code and VASP agreed within 0.05 eV on a centre and 1 point on a share nine times in ten, but another choice of orbitals often changes a share by 10 to 60% of itself, and typically moves a centre by 0.1 eV, or by 0.3 for an early metal's d and 0.7 for a metal's p."}, "notes": ["Our DFT code projects the states on free atoms' orbitals, made orthogonal by Löwdin's method, and our own script averages over energy, so counts and shares are approximate.", "A shell's centre is the mean energy of the middle 80% of its filled states, over all its element's atoms, and its marks are the means around their 10% and 90% points. Its count includes its share of the bonds, so a formally empty shell has one too.", "In our tests against measurement (in arXiv:1505.05245 and arXiv:2007.11150), r²SCAN put the d states of Zn and Cd 1.6 to 3.2 eV too high.", "Energies are from the Fermi level, and states are counted down to −17 eV. A shell may have gaps between its marks, so its centre is a mean and needn't be a level. Weight in a distant band can pull a mark far out, and the centre too.", "Densities of states are of both spins, and are converged to about 5%, except beside narrow peaks and in dips. Those at the Fermi level are averaged over about 0.1 eV, so beside a steep edge they take in its tail.", "The rest of the states lies in shells that aren't named, such as most elements' outer s, or in no orbital, as between the atoms. Most metals' empty p shells aren't projected on, so their neighbours' counts and shares take in part of that weight.", "The d shells of Y and Sc are wide enough to take in part of the neighbours' states, so their weight in the filled states and at the Fermi level can be too high."], "structure": {"cell": {"a": 4.961, "c": 24.379}, "sites": [["Y", "3a", 0, 0, 0], ["Y", "6c", 0, 0, 0.2474], ["Sc", "3b", 0, 0, 0.5], ["Zn", "6c", 0, 0, 0.1262], ["Zn", "6c", 0, 0, 0.3775]], "relaxed_in": "r²SCAN", "starting_structure": "a calculated one from the Alexandria database"}, "values": {"filled_shells": {"Y 4d": {"electrons_per_atom": 2.6, "centre_eV": -1.78, "lower_mark_eV": -4.8, "upper_mark_eV": -0.2}, "Sc 3d": {"electrons_per_atom": 1.9, "centre_eV": -1.42, "lower_mark_eV": -4.3, "upper_mark_eV": -0.2}, "Zn 3d": {"electrons_per_atom": 9.9, "centre_eV": -7.21, "lower_mark_eV": -7.3, "upper_mark_eV": -7.1}}, "states_at_the_fermi_level_per_eV_per_atom": 0.89, "mean_states_per_eV_per_atom_in_ranges_from_the_fermi_level": {"−1.5 to 0 eV": 0.69, "−0.3 to 0 eV": 0.77, "0 to 0.3 eV": 0.92, "0 to 1.5 eV": 0.77}, "shares_at_the_fermi_level_percent": {"Y 4d": 56, "Sc 3d": 22, "Zn 3d": 1, "the rest": 21}, "states_at_the_fermi_level_per_eV_per_atom_of_its_element": {"Y 4d": 1.33, "Sc 3d": 1.53, "Zn 3d": 0.022}}, "ground_state": {"method": "r²SCAN", "program": "our DFT code", "energy_above_hull_meV_per_atom": 15, "magnetic_order": "none"}, "notes_on_the_results": {"notes": ["Within 1.5 eV of the Fermi level the density of states, per eV and atom and averaged over about 0.1 eV, is highest (1.36) at +1.40 eV. Within 1.5 eV of the Fermi level it is lowest (0.24) at +0.80 eV."]}, "run_times": {"this_property": ["Our DFT code, r²SCAN single point with density of states (8 atoms, 9×9×9 k-mesh, 16×16×16 k-mesh for the density of states): 28 s on 16 vCPUs (AMD EPYC)."]}}